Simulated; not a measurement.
{"formula": "Y6Mg9Co2", "space_group": "Pnnm", "property": "orbital make-up of the electronic states", "method": {"name": "r²SCAN, with Löwdin's projections of the states", "program": "our DFT code", "known_error": "In our tests on 61 crystals, our DFT code and VASP agreed within 0.05 eV on a centre and 1 point on a share nine times in ten, but another choice of orbitals often changes a share by 10 to 60% of itself, and typically moves a centre by 0.1 eV, or by 0.3 for an early metal's d and 0.7 for a metal's p."}, "notes": ["Our DFT code projects the states on free atoms' orbitals, made orthogonal by Löwdin's method, and our own script averages over energy, so counts and shares are approximate.", "A shell's centre is the mean energy of the middle 80% of its filled states, over all its element's atoms, and its marks are the means around their 10% and 90% points. Its count includes its share of the bonds, so a formally empty shell has one too.", "Energies are from the Fermi level, and states are counted down to −12 eV, or −17 for Y 4d. A shell may have gaps between its marks, so its centre is a mean and needn't be a level. Weight in a distant band can pull a mark far out, and the centre too.", "Densities of states are of both spins, and are converged to about 5%, except beside narrow peaks and in dips. Those at the Fermi level are averaged over about 0.1 eV, so beside a steep edge they take in its tail.", "The rest of the states lies in shells that aren't named, such as most elements' outer s, or in no orbital, as between the atoms. Most metals' empty p shells aren't projected on, so their neighbours' counts and shares take in part of that weight.", "The d shell of Y is wide enough to take in part of the neighbours' states, so its weight in the filled states and at the Fermi level can be too high.", "The remaining notes are on the crystal's structure and ground state.", "r²SCAN puts the magnetic metals Cr, Fe and Co too low in energy beside many of their compounds, so one that has been made can seem unstable, most of all where that element is among its competing phases.", "r²SCAN can give a metal moments that are too large, or that the real one lacks, and can choose the wrong order."], "structure": {"cell": {"a": 8.742, "b": 15.961, "c": 6.01}, "sites": [["Y", "4g", 0.0755, 0.3401, 0], ["Y", "4g", 0.2927, 0.5253, 0], ["Y", "4g", 0.3294, 0.1377, 0], ["Mg", "2a", 0, 0, 0], ["Mg", "4g", 0.2937, 0.7401, 0], ["Mg", "4g", 0.3204, 0.9315, 0], ["Mg", "8h", 0.0544, 0.8385, 0.2558], ["Co", "4f", 0, 0.5, 0.1843]], "relaxed_in": "r²SCAN", "starting_structure": "a calculated one from the Open Quantum Materials Database"}, "values": {"filled_shells": {"Y 4d": {"electrons_per_atom": 2.3, "centre_eV": -1.36, "lower_mark_eV": -3.3, "upper_mark_eV": -0.2}, "Co 3d": {"electrons_per_atom": 7.9, "centre_eV": -2.17, "lower_mark_eV": -3.5, "upper_mark_eV": -0.9}}, "states_at_the_fermi_level_per_eV_per_atom": 0.73, "mean_states_per_eV_per_atom_in_ranges_from_the_fermi_level": {"−1.5 to 0 eV": 0.75, "−0.3 to 0 eV": 0.74, "0 to 0.3 eV": 0.8, "0 to 1.5 eV": 0.84}, "shares_at_the_fermi_level_percent": {"Y 4d": 56, "Co 3d": 9, "the rest": 36}, "states_at_the_fermi_level_per_eV_per_atom_of_its_element": {"Y 4d": 1.15, "Co 3d": 0.53}}, "ground_state": {"method": "r²SCAN", "program": "our DFT code", "energy_above_hull_meV_per_atom": 8, "magnetic_order": "antiferromagnetic"}, "notes_on_the_results": {"notes": ["Within 1.5 eV of the Fermi level the density of states, per eV and atom and averaged over about 0.1 eV, is highest (1.00) at +0.40 eV. Within 1.5 eV of the Fermi level it is lowest (0.62) at the lower end of that range."]}, "run_times": {"this_property": ["Our DFT code, r²SCAN single point with density of states (68 atoms, 54 k-points, 220-point k-mesh for the density of states, spin-polarised): 68 min on 16 vCPUs (Intel Xeon)."]}}